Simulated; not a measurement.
{"formula": "Nb3O8", "space_group": "Pmma", "property": "relaxed structure and formation energy", "method": {"name": "r²SCAN", "program": "dft", "known_error": "On oxides and halides in our tests, it missed measured formation enthalpies by 0.07 eV per atom and volumes by 1% on average. Its competing phases and elements may have used one too. Put on one zero, their energies agreed within 0.13 meV per atom in nine of ten, but about one magnetic run in fifty ended in another state."}, "notes": ["A learned potential took the relaxation's first steps, and DFT finished it. No distortion of lower symmetry was looked for, except any that an order of spins or orbitals brings, so the crystal may be unstable against one.", "The hull is built from a list of measured and predicted phases of these elements, in the same method. Most of those were relaxed by a learned potential and then loosely by DFT, which in a few left the potential's cell as it was.", "In our tests the cohesive energies of 22 transition metals missed by 0.4 eV per atom on average, and a compound carries its elements' errors in proportion.", "The states at the Fermi level are averaged over about 0.1 eV.", "A label such as Nb1 counts that element's sites, in the structure's order.", "The formation energy is relative to bcc Nb and O₂ molecules.", "Our list of phases has no other structure of this formula, so none was compared.", "Without a U, r²SCAN can turn an insulating oxide or halide with moments into a metal.", "r²SCAN can give a metal moments that are too large, or that the real one lacks, and can choose the wrong order."], "caution": "Some of these results are doubtful; see the notes after them.", "values": {"formation_energy_eV_per_atom": -2.646, "energy_above_hull_meV_per_atom": 113, "cohesive_energy_eV_per_atom": 6.47, "band_gap_eV": 0.0, "states_at_fermi_level_per_eV_per_atom": 0.22, "unenhanced_sommerfeld_coefficient_mJ_per_K2_per_mol_of_atoms": 0.51, "density_g_per_cm3": 4.55, "volume_Å3_per_atom": 13.48, "magnetic_order": "ferromagnetic", "kind_of_order_is_decided_in_this_method": false, "net_moment_μB_per_formula_unit": 1.0, "dimensions_of_bonding": 3, "is_polar": false, "nearest_neighbours_Å": {"Nb–O": 1.89}, "neighbours": {"Nb1, Nb3 and Nb4": "6 O at 1.89 to 2.15 Å [NbO₆ octahedron, uneven bonds, angles 71 to 111°]", "Nb2": "7 O at 1.94 to 2.14 Å [NbO₇ pentagonal bipyramid]", "O1, O3, O4, O5, O9 and O10": "2 Nb at 1.91 to 1.95 Å (155 to 180° apart)", "O2, O6 and O8": "3 Nb at 2.02 to 2.15 Å", "O7": "2 Nb at 1.89 and 1.92 Å (153° apart)"}, "shortest_distances_of_other_pairs_Å": {"Nb–Nb": 3.31}, "lowest_mixture_of_other_formulas": [{"formula": "Nb2O5", "space_group": "C2/c", "share_of_atoms": 0.955, "formation_energy_eV_per_atom": -2.889, "structure_is_from": "the Materials Project"}, {"formula": "O2", "space_group": "C2/m", "share_of_atoms": 0.045, "formation_energy_eV_per_atom": -0.028, "structure_is_from": "the Materials Project"}], "energy_above_that_mixture_meV_per_atom": 113}, "structure": {"cell": {"a": 16.884, "b": 3.88, "c": 9.056}, "sites": [["Nb", "2e", 0.25, 0, 0.06], ["Nb", "2e", 0.25, 0, 0.6887], ["Nb", "4i", 0.059, 0, 0.8173], ["Nb", "4i", 0.1292, 0, 0.4008], ["O", "2a", 0, 0, 0], ["O", "2e", 0.25, 0, 0.4614], ["O", "2f", 0.25, 0.5, 0.0425], ["O", "2f", 0.25, 0.5, 0.6976], ["O", "4i", 0.0217, 0, 0.3299], ["O", "4i", 0.1326, 0, 0.6233], ["O", "4i", 0.1681, 0, 0.2018], ["O", "4i", 0.1749, 0, 0.8787], ["O", "4j", 0.066, 0.5, 0.8206], ["O", "4j", 0.1257, 0.5, 0.4169]], "relaxed_in": "r²SCAN", "before_relaxation": {"source": "a guess, made by putting other elements into another crystal's structure, and relaxing or resizing it with learned potentials", "space_group": "Pmma", "cell": {"a": 16.89, "b": 3.874, "c": 9.046}, "sites": [["Nb", "2e", 0.25, 0, 0.0574], ["Nb", "2e", 0.25, 0, 0.6849], ["Nb", "4i", 0.0596, 0, 0.8182], ["Nb", "4i", 0.1284, 0, 0.3992], ["O", "2a", 0, 0, 0], ["O", "2e", 0.25, 0, 0.4598], ["O", "2f", 0.25, 0.5, 0.0393], ["O", "2f", 0.25, 0.5, 0.6991], ["O", "4i", 0.0216, 0, 0.329], ["O", "4i", 0.1323, 0, 0.6195], ["O", "4i", 0.1684, 0, 0.1989], ["O", "4i", 0.1746, 0, 0.8755], ["O", "4j", 0.0638, 0.5, 0.8195], ["O", "4j", 0.1263, 0.5, 0.4076]]}}, "notes_on_the_results": {"notes": ["The relaxed crystal is itself among the listed phases, one built by analogy with a form of Ta₃O₈.", "The magnetic order is undecided, since the lowest states are too close to rank with confidence.", "Its Fermi level lies about 0.5 eV below a gap of about 1.9 eV, with 4 holes between them for every 44 atoms."]}, "run_times": {"relaxation_and_ground_state": ["The learned potential PET-MAD, first guess at the structure, which DFT may not use (44 atoms): 17 s on 4 vCPUs (AMD EPYC).", "r²SCAN single point, 20 runs: from 13 s (44 atoms, 36 k-points, light settings) to 2.0 min (44 atoms, 144 k-points, spin-polarised) on 16 vCPUs (AMD EPYC), summing to 13 min.", "r²SCAN relaxation, 3 runs (44 atoms, 80 k-points, spin-polarised): from 1.8 min (8 steps) to 2.9 min (6 steps) on 16 vCPUs (AMD EPYC), summing to 6.5 min.", "r²SCAN single point with band energies, 2 runs (44 atoms, 144 k-points, spin-polarised): 81 s (bands at 15 k-points) and 1.9 min (bands at 108 k-points) on 16 vCPUs (AMD EPYC).", "Together these used 6.0 vCPU-hours."]}}